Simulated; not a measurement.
{"formula": "C10H5F5Fe", "space_group": "P2_1/m", "property": "relaxed structure and formation energy", "method": {"name": "r²SCAN+rVV10", "program": "dft", "known_error": "On molecular and organic crystals with hydrogen in our tests, none with a Hubbard U, it put 14 formation energies 0.1 eV per atom below their measured enthalpies, and made volumes 5% too small, on average. Its competing phases and elements may have used any of our builds. Put on one zero, their energies agreed within 0.13 meV per atom in nine of ten, but about one magnetic run in fifty ended in another state."}, "notes": ["The hull is built from a list of measured and predicted phases of these elements, in the same method. Most of those were relaxed by a learned potential and then loosely by DFT, which in a few left the potential's cell as it was.", "In our tests the cohesive energies of 22 transition metals missed by 0.4 eV per atom on average, and a compound carries its elements' errors in proportion.", "The formation energy leaves out zero-point energy, which matters with so much hydrogen.", "The cohesive energy is relative to free atoms, and not to free molecules.", "An organic compound can lie far above the hull and still keep, since its bonds change only over high barriers.", "The groups are judged by their atoms' distances, and leave out bonds to metals.", "A label such as C1 counts that element's sites, in the structure's order.", "Our list of phases has no other structure of this formula, so none was compared.", "In a crystal of molecules, the gap in r²SCAN+rVV10 was typically 35 to 45% narrower than by G₀W₀ in our tests."], "caution": "Some of these results are doubtful; see the notes after them.", "values": {"formation_energy_eV_per_atom": -0.385, "energy_above_hull_meV_per_atom": 483, "cohesive_energy_eV_per_atom": 5.06, "band_gap_eV": 3.23, "gap_is_direct": true, "least_direct_gap_eV": 3.23, "density_g_per_cm3": 2.13, "volume_Å3_per_atom": 10.24, "magnetic_order": "none", "covalent_groups_of_non_metals_per_formula_unit": {"C5F5": 1, "C5H5": 1}, "dimensions_of_bonding": 0, "is_polar": false, "nearest_neighbours_Å": {"C–H": 1.08, "C–F": 1.33, "Fe–C": 1.99}, "neighbours": {"Fe": "10 C (5 at 1.99 and 5 at 2.04 Å)", "C1, C4 and C6": "1 F at 1.33 to 1.34 Å, 2 C at 1.42 to 1.43 Å and 1 Fe at 1.99 Å", "C2, C3 and C5": "1 H at 1.08 Å, 2 C at 1.43 Å (C–C–C 108°) and 1 Fe at 2.04 Å", "H1, H2 and H3": "1 C at 1.08 Å", "F1, F2 and F3": "1 C at 1.33 to 1.34 Å"}, "lowest_mixture_of_other_formulas": [{"formula": "C", "share_of_atoms": 0.441}, {"formula": "FeF3", "space_group": "R-3c", "share_of_atoms": 0.191, "formation_energy_eV_per_atom": -2.641, "structure_is_from": "the Materials Project"}, {"formula": "HF", "space_group": "Cmc2_1", "share_of_atoms": 0.191, "formation_energy_eV_per_atom": -1.678, "structure_is_from": "our own calculations"}, {"formula": "CH4", "space_group": "I-43m", "share_of_atoms": 0.179, "formation_energy_eV_per_atom": -0.258, "structure_is_from": "the Materials Project"}], "energy_above_that_mixture_meV_per_atom": 483}, "measured": ["Measured at 100 K: a = 6.632 Å, b = 10.479 Å, c = 7.011 Å and β = 111.29° (Journal of the American Chemical Society, 2015; COD 4123184). The relaxed volume is 5.2% smaller. In the measured cell, the relaxed fractional coordinates put every atom within 0.22 Å of its measured place.", "Measured: volume 10.81 Å³/atom (100 K, diffraction)."], "structure": {"cell": {"a": 6.564, "b": 9.902, "c": 7.163, "beta": 112.49}, "sites": [["Fe", "2e", 0.0109, 0.25, 0.272], ["C", "2e", 0.1744, 0.25, 0.0883], ["C", "2e", 0.6844, 0.25, 0.0889], ["C", "4f", 0.1768, 0.6779, 0.5788], ["C", "4f", 0.2276, 0.1335, 0.2149], ["C", "4f", 0.2628, 0.6334, 0.784], ["C", "4f", 0.314, 0.1783, 0.4193], ["H", "2e", 0.622, 0.25, 0.9258], ["H", "4f", 0.1174, 0.6142, 0.4466], ["H", "4f", 0.279, 0.5298, 0.834], ["F", "2e", 0.1032, 0.25, 0.8869], ["F", "4f", 0.2116, 0.0054, 0.1533], ["F", "4f", 0.3944, 0.1011, 0.5838]], "relaxed_in": "r²SCAN+rVV10", "before_relaxation": {"source": "a measured one from the Crystallography Open Database", "space_group": "P2_1/m", "cell": {"a": 6.632, "b": 10.479, "c": 7.011, "beta": 111.29}, "sites": [["Fe", "2e", 0.0098, 0.25, 0.2771], ["C", "2e", 0.1852, 0.25, 0.0979], ["C", "2e", 0.691, 0.25, 0.088], ["C", "4f", 0.1871, 0.6822, 0.5774], ["C", "4f", 0.2316, 0.1409, 0.2241], ["C", "4f", 0.2628, 0.6404, 0.7851], ["C", "4f", 0.3082, 0.1827, 0.43], ["H", "2e", 0.641, 0.25, 0.939], ["H", "4f", 0.132, 0.617, 0.439], ["H", "4f", 0.28, 0.55, 0.839], ["F", "2e", 0.1228, 0.25, 0.8933], ["F", "4f", 0.2197, 0.0198, 0.162], ["F", "4f", 0.3821, 0.1091, 0.5957]]}}, "notes_on_the_results": {"notes": ["DFT reaches this structure both by itself and after a learned potential has taken the relaxation's first steps. No distortion of lower symmetry was looked for, except any that an order of spins or orbitals brings, so the crystal may be unstable against one.", "In a separate calculation of its elastic constants at 0 K, a strain lowered the structure's energy, so it came out mechanically unstable. These values are for it undistorted.", "Its volume ends 5% smaller than in the measured structure from which it began. The calculation leaves out thermal and zero-point expansion.", "The strongest bonds, judged by their lengths, form separate FeC₁₀H₅F₅ groups, and the shortest contact between those is H–F at 2.51 Å. Between atoms other than H it is F–F at 2.76 Å.", "The formation energy is relative to ferromagnetic bcc Fe, graphite, H₂ molecules and F₂ molecules.", "No moments survive from a start with parallel spins.", "The band gap is direct, at a point near k = (0.5, 0.3, 0). The valence bands are as high at the zone-boundary point k = (0.5, 0.5, −0.5), to within 0.01 eV. Here k is in the reciprocal axes of the conventional cell."]}, "run_times": {"relaxation_and_ground_state": ["The learned potential PET-OMat, first guess at the structure, which DFT may not use (42 atoms): 24 s on 4 vCPUs (AMD EPYC).", "r²SCAN+rVV10 single point, 2 runs (42 atoms, 24 k-points, spin-polarised): 13 to 15 s each on 16 vCPUs (AMD EPYC).", "r²SCAN+rVV10 relaxation, 4 runs (42 atoms): from 11 s (24 k-points, 2 steps) to 27 s (24 k-points, 12 steps) on 16 vCPUs (AMD EPYC), summing to 67 s.", "r²SCAN+rVV10 single point with band energies, 3 runs (42 atoms, 24 k-points): from 10 s (bands at 24 k-points) to 17 s (bands at 81 k-points) on 16 vCPUs (AMD EPYC), summing to 40 s.", "Together these used 38 vCPU-minutes."]}}